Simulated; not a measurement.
{"formula": "Sr3Ni6As4P2", "space_group": "Immm", "property": "Bader charges", "method": {"name": "r²SCAN, with Bader's analysis of the density", "program": "our DFT code", "known_error": "In our tests on over 100 crystals, our DFT code's and VASP's mean charges of an element differed by 0.01 e in the median, and by about 0.3 e at most, in perchlorates, where our DFT code's match a calculation with all the electrons."}, "notes": ["Sites are numbered by element in the order of the structure's list, and are given only where an element's atoms differ by 0.05 e or more.", "A Bader charge is not an oxidation state: in a salt it's usually smaller, and in an alloy it also counts how the atoms share the space.", "Our own script averages the atoms' charges, and gives any maximum of the density on a bond between two like atoms of a non-metal or metalloid to those atoms.", "Electrons between the atoms, as in an electride, count as an atom's unless the density has a maximum there."], "structure": {"cell": {"a": 4.011, "b": 10.703, "c": 12.126}, "sites": [["Sr", "2a", 0, 0, 0], ["Sr", "4i", 0, 0, 0.3181], ["Ni", "4h", 0, 0.2162, 0.5], ["Ni", "8l", 0, 0.2668, 0.1452], ["As", "8l", 0, 0.3405, 0.3336], ["P", "4g", 0, 0.3864, 0]], "relaxed_in": "r²SCAN", "starting_structure": "a calculated one, made by putting other elements into a structure from the Materials Project or the Crystallography Open Database and relaxing it with the learned potential PET-OMat"}, "values": {"mean_charges_e": {"Sr": 1.4, "Ni": 0.0, "As": -0.74, "P": -0.62}, "charges_of_unlike_sites_e": {"Ni1": 0.07, "Ni2": -0.03}, "mean_basin_volumes_Å3": {"Sr": 17.8, "Ni": 13.0, "As": 23.2, "P": 18.0}}, "ground_state": {"method": "r²SCAN", "program": "our DFT code", "energy_above_hull_meV_per_atom": 37, "magnetic_order": "none"}, "run_times": {"this_property": ["Our DFT code, r²SCAN single point with Bader charges (15 atoms, 324 k-points): 24 s on 16 vCPUs (AMD EPYC)."]}}